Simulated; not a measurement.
{"formula": "Am3CmV4O16", "space_group": "C222", "property": "magnetic ground state among collinear orders", "method": {"name": "r²SCAN", "program": "dft", "known_error": "On compounds of Ce, Yb and the actinides in our tests, it told rightly whether a magnet has a net moment or is an antiferromagnet in 29 of 41, and gave moments to 30 of 43 that have no magnetic order."}, "notes": ["The moments are spins alone, and a site's is that within a sphere whose radius is about 0.4 of its atom's shortest bond.", "A label such as Am1 counts that element's sites, in the structure's order.", "The values with spin–orbit coupling rest on a further run, with no atom moved and the spins started along c. All the others leave it out.", "Nearly all the compounds of Am and Cm from which the hull is built are copies of like elements' compounds, so a missing competing phase is likelier than usual.", "A partly filled 5f shell has several states in r²SCAN, and a calculation can end in one that is up to 0.1 eV per atom above the lowest, with another gap and another ranking of the magnetic orders. In our tests against measurement, r²SCAN bound trivalent americium too weakly, by about 0.8 eV for each Am atom, and tetravalent by 0.4. So it can make americium divalent where it really isn't.", "The moments on americium are the spins alone, without the orbital moment. In trivalent americium, the usual kind, the orbital moment cancels the spin, so americium may really have no moment.", "r²SCAN puts the filled 5f levels of americium too high and the empty ones too low, so the real gap may be much wider than r²SCAN's, as it was by 1.5 to 2 eV in our tests of three dioxides.", "The ground state's two gaps alone don't show whether spin–orbit coupling has inverted the bands.", "With spin–orbit coupling a gap in r²SCAN is usually too narrow, unless the bands are inverted, so it needn't be nearer the real one than the gap without."], "caution": "Some of these results are doubtful; see the notes after them.", "values": {"magnetic_order": "ferrimagnetic", "kind_of_order_is_decided_in_this_method": true, "net_moment_μB_per_formula_unit": 1.0, "magnetisation_T": 0.034, "site_moments_μB": {"Am1": 5.43, "Am2": -5.43, "Cm": 6.44, "V2": -0.04}, "with_spin_orbit": {"sizes_of_spin_moments_μB": {"Am": 5.23, "Cm": 6.26}, "net_spin_moment_μB_per_formula_unit": 1.02}, "without_it_on_the_same_k_points": {"sizes_of_spin_moments_μB": {"Am": 5.43, "Cm": 6.44}, "net_spin_moment_μB_per_formula_unit": 1.0}, "list_of_orders": [{"order": "the ground state's order (spins opposed in all of the Am1–Am2 pairs at 3.99 Å, all of the Am2–Cm pairs at 3.99 Å and none of the Am1–Am1 pairs at 6.07 Å)", "energy_meV_per_magnetic_atom": -10.1}, {"order": "Am opposed to Cm (spins opposed in none of the Am1–Am2 pairs at 3.99 Å, all of the Am2–Cm pairs at 3.99 Å and none of the Am1–Am1 pairs at 6.07 Å)", "energy_meV_per_magnetic_atom": -6.7}, {"order": "spins opposed in 1/4 of the Am1–Am2 pairs at 3.99 Å, 3/4 of the Am2–Cm pairs at 3.99 Å and half of the Am1–Am1 pairs at 6.07 Å", "energy_meV_per_magnetic_atom": -5.6}, {"order": "parallel spins", "energy_meV_per_magnetic_atom": 0}]}, "structure": {"cell": {"a": 6.418, "b": 10.306, "c": 10.36}, "sites": [["Am", "2a", 0, 0, 0], ["Am", "4k", 0.25, 0.25, 0.25], ["Cm", "2c", 0.5, 0, 0.5], ["V", "2b", 0, 0.5, 0], ["V", "2d", 0, 0, 0.5], ["V", "4k", 0.25, 0.25, 0.7502], ["O", "8l", 0.0816, 0.3419, 0.6605], ["O", "8l", 0.0797, 0.1592, 0.8399], ["O", "8l", 0.1698, 0.4098, 0.0907], ["O", "8l", 0.1697, 0.0911, 0.4102]], "relaxed_in": "r²SCAN", "starting_structure": "a guess, made by putting other elements into another crystal's structure, with its cell estimated from like compounds, by learned potentials and a fit to DFT's volumes"}, "ground_state": {"method": "r²SCAN", "program": "dft", "energy_above_hull_meV_per_atom": 0}, "notes_on_the_results": {"notes": ["By their coarse meshes of k-points, the list's energies can be several meV off.", "Spins are opposed in all of the Am1–Am2 pairs at 3.99 Å and in all of the Am2–Cm pairs at 3.99 Å.", "This is the lowest state found from 16 collinear starts. The list's distances and energies, per Am or Cm atom, are from rougher runs with fewer k-points, on the structure relaxed from parallel spins. With the full k-points, and relaxed only where that promised a gain, this state lies 10.1 meV per Am or Cm atom below parallel spins. Relaxing this order promised next to no gain, so its structure is the one to which the parallel start relaxed. The list leaves out further states, from −4.7 up."]}}